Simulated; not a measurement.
{"formula": "Mn3Al2Si3O12", "space_group": "Ia-3d", "property": "the elastic constants, and the bulk, shear and Young's moduli", "method": {"name": "small strains, starting from the crystal as relaxed in r²SCAN+U (U = 1.7 eV on Mn)", "program": "our DFT code", "run_in": "r²SCAN+U", "as_run": ["Our DFT code strained the relaxed crystal, in r²SCAN+U."], "in_general": "The cell is strained slightly along each independent direction, its atoms are relaxed, and the elastic constants are read from the stresses, in the ground state's own method and magnetic order. The moduli are Hill's means for a dense polycrystal at 0 K. They say how a perfect crystal gives at first, and nothing of when it yields or breaks. Our DFT code, VASP or ABINIT gives the forces and stresses, and our own scripts fit the constants to them. Outside our DFT code they also relax the atoms, and they correct VASP's stress for its cutoff."}, "notes": ["Our DFT code strained the relaxed crystal, in r²SCAN+U."], "values": {"bulk_modulus_in_GPa": 179, "shear_modulus_in_GPa": 95, "Young's_modulus_in_GPa": 242}, "structure": {"cell": {"a": 11.623}, "sites": [["Mn", "24c", 0.125, 0, 0.25], ["Al", "16a", 0, 0, 0], ["Si", "24d", 0.375, 0, 0.25], ["O", "96h", 0.0352, 0.0475, 0.6522]], "relaxed_in": "r²SCAN+U (U = 1.7 eV on Mn)", "starting_structure": "a measured one from the Crystallography Open Database"}, "notes_on_the_results": {"notes": ["Elastic constants in GPa (atoms relaxed under strains of about 1%, averaged over magnetic domains): C₁₁ = 309, C₁₂ = 113, C₄₄ = 93.1.", "A polycrystal, by Hill's mean: bulk modulus 179 GPa, shear modulus 95.0 GPa, Young's modulus 242 GPa, Poisson's ratio 0.27."]}, "run_times": {"this_calculation": ["Our DFT code, r²SCAN+U relaxation in a fixed cell for the elastic constants, 3 runs (80 atoms, 3×3×3 k-mesh, spin-polarised, 5 steps): 9 to 12 s each on one H100 GPU, summing to 32 s.", "Our DFT code, r²SCAN+U relaxation in a fixed cell for the elastic constants, 2 runs (80 atoms, 3×3×3 k-mesh, spin-polarised, 4 steps): 2.0 to 5.3 min each on 16 vCPUs.", "Together these used 1.9 vCPU-hours and 32 s of an H100."]}}